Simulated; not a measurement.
{"formula": "RuRhSi2", "space_group": "Cm", "property": "optical response and colour of a metal", "method": {"name": "r²SCAN", "program": "dft", "known_error": "In our tests on 21 metals, its reflectance near 633 nm missed the measured one by 4 percentage points in the median, but by 19 to 28 in copper, TiN and AuAl₂, and in an earlier test by 38 in VN."}, "notes": ["The spectrum is that of independent particles, without local fields or spin–orbit coupling. The free electrons' damping isn't calculated, but taken as 0.1 eV. The transitions between bands are smeared by 0.1 eV, and their lifetimes, which would smooth peaks and dips, are left out.", "A reflectance is a flat surface's at normal incidence, and the colour is that of its mirror reflection in daylight. They and ε are means over polarisations. The film is free-standing and has that mean ε, and the sunlight is AM1.5G. The sphere is far smaller than the wavelength, and a value for a range is a mean over photon energy. The dip is the lowest clear local minimum from 390 to 750 nm, and its place is only rough.", "The lowest plasmon is taken as the first energy at which ε₁ rises through zero with an ε₂ under 2, or under 5 if that zero is sharp. The strongest peak of energy loss can lie far higher. Over 8 eV ε₁ often grazes zero, so the plasmon can be many eV wide, and another zero could have counted. Its energy hasn't been tested against measurement."], "values": {"unscreened_plasma_energy_of_free_electrons_eV": 4.07, "least_unscreened_plasma_energy_over_polarisations_eV": 2.73, "polarisation_of_plasmon_and_onset": "in the direction in which the crystal conducts best", "lowest_plasmon_eV": 23.1, "interband_onset_eV": null, "reflectance_percent": {"450 nm": 49, "550 nm": 44, "633 nm": 42, "650 nm": 43}, "permittivity_at_633_nm": {"ε1": 11, "ε2": 14}, "dip_in_reflectance": {"wavelength_nm": 620, "reflectance_percent": 42}, "interband_ε2": {"0.5 eV": 10, "0.75 eV": 20, "1 eV": 21, "1.25 eV": 16, "1.5 eV": 17, "2 eV": 14, "3 eV": 18, "5 eV": 9.9}, "colour_CIELAB": {"L*": 72, "a*": -1, "b*": -4, "C*": 4}, "sunlight_absorbed_by_an_opaque_piece_percent": 52, "daylight_through_a_10_nm_film_percent": 26, "width_of_hyperbolic_range_eV": 0.0, "absorption_of_a_small_sphere_in_water_um2_per_um3": {"400 to 700 nm": 10, "700 to 1350 nm": 5.6}, "mean_interband_ε2_from_800_to_2500_nm": 17}, "structure": {"cell": {"a": 8.74, "b": 2.872, "c": 4.196, "beta": 104.03}, "sites": [["Ru", "2a", 0, 0, 0], ["Rh", "2a", 0.2271, 0, 0.5985], ["Si", "2a", 0.4863, 0, 0.4826], ["Si", "2a", 0.7353, 0, 0.1081]], "relaxed_in": "r²SCAN", "starting_structure": "a calculated one from the Alexandria database"}, "ground_state": {"method": "r²SCAN", "program": "dft", "energy_above_hull_meV_per_atom": 81, "magnetic_order": "none"}, "notes_on_the_results": {"notes": ["The free electrons' plasma energy is 4.07 eV (4.9 along b, 4.3 at 22° from c and 2.7 at 36° from a). The plasmon is given for light polarised in the direction in which the crystal conducts best. That polarisation's ε₁ first rises through zero at 1.19 eV, but with an ε₂ of 15 that is too damped to count as a plasmon. The lowest zero that is sharp, or has little loss, is the plasmon at 23.10 eV.", "Up to 8 eV, the mean ε₂ of the transitions between bands has local peaks of 21 at 0.9 eV and 22 at 2.7 eV. For light polarised in the direction in which the crystal conducts best, the ε₂ of the transitions between bands is already over 1 at 0.3 eV, the lowest energy that is looked at, so no onset is given. A clear window, in which it stays under 1 just above the plasmon, is looked for only where the plasmon lies under 5 eV.", "At 633 nm, by axis, ε is 4.4 + 9.7i along b, 13 + 17i at 48° from c and 15 + 16i at 34° from a. Depending on the polarisation, the reflectance runs from 36 to 46%, a contrast of 10 points.", "The absorption of a small sphere of it in water has no strong, clear peak between 0.5 and 5 eV, but rises to 36 μm² per μm³ by 5 eV. The sphere's plasmon needs ε₁ near −3.5 and a small ε₂.", "From 6.51 eV to 7.36 eV, ε₁ is negative for one polarisation and positive for another, and that is the widest of several such stretches. But to count as hyperbolic it has to be larger in size than ε₂ in both, and no such range is 0.05 eV wide. Within that stretch it comes nearest at 6.80 eV, where ε is −1.2 + 9.8i at 33° from c and 3.5 + 9.9i at 47° from a."]}, "run_times": {"this_property": ["r²SCAN single point with independent-particle optics (4 atoms, 1,152 k-points, 576-point k-mesh for the optics, 48 bands, k·p interpolation between the k-points): 54 s on 4 vCPUs (AMD EPYC)."]}}